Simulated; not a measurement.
{"formula": "MgTi4Ir5", "space_group": "P4/mmm", "property": "orbital make-up of the electronic states", "method": {"name": "r²SCAN, with Löwdin's projections of the states", "program": "our DFT code", "known_error": "In our tests on 61 crystals, our DFT code and VASP agreed within 0.05 eV on a centre and 1 point on a share nine times in ten, but another choice of orbitals often changes a share by 10 to 60% of itself, and typically moves a centre by 0.1 eV, or by 0.3 for an early metal's d and 0.7 for a metal's p."}, "notes": ["Our DFT code projects the states on free atoms' orbitals, made orthogonal by Löwdin's method, and our own script averages over energy, so counts and shares are approximate.", "A shell's centre is the mean energy of the middle 80% of its filled states, over all its element's atoms, and its marks are the means around their 10% and 90% points. Its count includes its share of the bonds, so a formally empty shell has one too.", "Energies are from the Fermi level, and states are counted down to −12 eV, or −17 for Ti 3d. A shell may have gaps between its marks, so its centre is a mean and needn't be a level. Weight in a distant band can pull a mark far out, and the centre too.", "Densities of states are of both spins, and are converged to about 5%, except beside narrow peaks and in dips. Those at the Fermi level are averaged over about 0.1 eV, so beside a steep edge they take in its tail.", "The rest of the states lies in shells that aren't named, such as most elements' outer s, or in no orbital, as between the atoms. Most metals' empty p shells aren't projected on, so their neighbours' counts and shares take in part of that weight.", "These states are calculated without spin–orbit coupling, which would split Ir 5d."], "structure": {"cell": {"a": 2.972, "c": 16.889}, "sites": [["Mg", "1a", 0, 0, 0], ["Ti", "2g", 0, 0, 0.1952], ["Ti", "2g", 0, 0, 0.3982], ["Ir", "1d", 0.5, 0.5, 0.5], ["Ir", "2h", 0.5, 0.5, 0.1064], ["Ir", "2h", 0.5, 0.5, 0.296]], "relaxed_in": "r²SCAN", "starting_structure": "a calculated one from the Alexandria database"}, "values": {"filled_shells": {"Ti 3d": {"electrons_per_atom": 2.8, "centre_eV": -3.16, "lower_mark_eV": -5.5, "upper_mark_eV": -0.5}, "Ir 5d": {"electrons_per_atom": 8.1, "centre_eV": -3.62, "lower_mark_eV": -5.4, "upper_mark_eV": -1.8}}, "states_at_the_fermi_level_per_eV_per_atom": 0.58, "mean_states_per_eV_per_atom_in_ranges_from_the_fermi_level": {"−1.5 to 0 eV": 0.41, "−0.3 to 0 eV": 0.45, "0 to 0.3 eV": 0.85, "0 to 1.5 eV": 1.16}, "shares_at_the_fermi_level_percent": {"Ti 3d": 63, "Ir 5d": 25, "the rest": 12}, "states_at_the_fermi_level_per_eV_per_atom_of_its_element": {"Ti 3d": 0.91, "Ir 5d": 0.29}}, "ground_state": {"method": "r²SCAN", "program": "our DFT code", "energy_above_hull_meV_per_atom": 31, "magnetic_order": "none"}, "notes_on_the_results": {"notes": ["Within 1.5 eV of the Fermi level the density of states, per eV and atom and averaged over about 0.1 eV, is highest (1.55) at +0.80 eV. Within 1.5 eV of the Fermi level it is lowest (0.27) at −1.05 eV."]}, "run_times": {"this_property": ["Our DFT code, r²SCAN single point with density of states (10 atoms, 432 k-points, 1,936-point k-mesh for the density of states): 20 s on 16 vCPUs (AMD EPYC)."]}}